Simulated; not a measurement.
{"formula": "Au2AgIn", "space_group": "I4/mmm", "property": "optical response and colour of a metal", "method": {"name": "r²SCAN", "program": "dft", "known_error": "In our tests on 21 metals, its reflectance near 633 nm missed the measured one by 4 percentage points in the median, but by 19 to 28 in copper, TiN and AuAl₂, and in an earlier test by 38 in VN."}, "notes": ["The spectrum is that of independent particles, without local fields or spin–orbit coupling. The free electrons' damping isn't calculated, but taken as 0.1 eV. The transitions between bands are smeared by 0.1 eV, and their lifetimes, which would smooth peaks and dips, are left out.", "A reflectance is a flat surface's at normal incidence, and the colour is that of its mirror reflection in daylight. They and ε are means over polarisations. The film is free-standing and has that mean ε, and the sunlight is AM1.5G. The sphere is far smaller than the wavelength, and a value for a range is a mean over photon energy.", "r²SCAN puts the filled d bands of Au and Ag too high, so any transitions from them begin too low, in a true metal by some tenths of an eV.", "The lowest plasmon is taken as the first energy at which ε₁ rises through zero with an ε₂ under 2, or under 5 if that zero is sharp."], "values": {"unscreened_plasma_energy_of_free_electrons_eV": 8.71, "least_unscreened_plasma_energy_over_polarisations_eV": 8.6, "polarisation_of_plasmon_and_onset": "none, as they are those of the mean ε", "lowest_plasmon_eV": null, "interband_onset_eV": null, "reflectance_percent": {"450 nm": 69, "550 nm": 73, "633 nm": 76, "650 nm": 77}, "permittivity_at_633_nm": {"ε1": -16, "ε2": 12}, "interband_ε2": {"0.5 eV": 54, "0.75 eV": 18, "1 eV": 7.9, "1.25 eV": 7.3, "1.5 eV": 13, "2 eV": 11, "3 eV": 6.2, "5 eV": 4.0}, "plasmonic_quality_−ε1/ε2_at_633_nm": 1.3, "colour_CIELAB": {"L*": 89, "a*": 1, "b*": 4, "C*": 4}, "sunlight_absorbed_by_an_opaque_piece_percent": 19, "daylight_through_a_10_nm_film_percent": 30, "width_of_hyperbolic_range_eV": 0.0, "absorption_of_a_small_sphere_in_water_um2_per_um3": {"400 to 700 nm": 20, "700 to 1350 nm": 2.4}, "mean_interband_ε2_from_800_to_2500_nm": 15}, "structure": {"cell": {"a": 4.417, "c": 7.552}, "sites": [["Au", "4d", 0, 0.5, 0.25], ["Ag", "2a", 0, 0, 0], ["In", "2b", 0, 0, 0.5]], "relaxed_in": "r²SCAN", "starting_structure": "a calculated one from the Alexandria database"}, "ground_state": {"method": "r²SCAN", "program": "dft", "energy_above_hull_meV_per_atom": 33, "magnetic_order": "none"}, "notes_on_the_results": {"notes": ["The free electrons' plasma energy is 8.71 eV (8.6 across c and 8.9 along c). The mean ε₁ first rises through zero at 6.03 eV, but with an ε₂ of 3.9 that is too damped to count as a plasmon. With such a loss a zero counts only if its width is under a fifth of its energy, and this one's width is more than that energy. The mean ε has no plasmon up to 22 eV.", "Up to 8 eV, the mean ε₂ of the transitions between bands has a local peak of 14 at 1.6 eV. It is already over 1 at 0.3 eV, the lowest energy that is looked at, so no onset is given.", "The absorption of a small sphere of it in water has no strong, clear peak between 0.5 and 5 eV, but rises to 95 μm² per μm³ by 5 eV. The sphere's plasmon needs ε₁ near −3.5 and a small ε₂.", "From 5.92 eV to 6.16 eV, ε₁ is negative for one polarisation and positive for another. But to count as hyperbolic it has to be larger in size than ε₂ in both, and no such range is 0.05 eV wide. Within that stretch it comes nearest at 6.04 eV, where ε is 0.04 + 4.0i across c and −0.08 + 3.7i along c.", "The remaining notes are on the crystal's structure and ground state.", "Another structure of this formula, one from Alexandria in space group Pmmn, lies 9 meV per atom below the crystal."]}, "run_times": {"this_property": ["r²SCAN single point with independent-particle optics (4 atoms, 800 k-points, 400-point k-mesh for the optics, 59 bands, k·p interpolation between the k-points): 57 s on 4 vCPUs (Intel Xeon)."]}}